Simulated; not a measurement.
{"formula": "Ca2MgRuO6", "space_group": "C2/m", "property": "band gap", "method": {"name": "HSE06, without phonons or spin–orbit coupling", "program": "dft", "known_error": "In our one test on a magnet of a 4d or 5d metal HSE06's gap was about 2 eV wider than the measured one, and in 44 magnetic insulators of 3d metals it missed by 0.7 eV on average."}, "notes": ["The least direct gap is taken within one spin.", "HSE06's band edges were sought on its k-mesh, at points where the ground state's bands lie at or near their edges, and where its own levels pointed to a narrower gap. So a place that symmetry doesn't fix is usually taken from those bands, and is only rough.", "Coordinates of k are in the reciprocal axes of the conventional cell.", "The remaining notes are on the crystal's structure and ground state.", "Without a U, r²SCAN can turn an insulating oxide or halide with moments into a metal.", "r²SCAN can give a metal moments that are too large, or that the real one lacks, and can choose the wrong order."], "caution": "Some of these results are doubtful; see the notes after them.", "structure": {"cell": {"a": 9.355, "b": 5.443, "c": 5.477, "beta": 125.27}, "sites": [["Ca", "4i", 0.2494, 0, 0.7339], ["Mg", "2a", 0, 0, 0], ["Ru", "2d", 0, 0.5, 0.5], ["O", "4i", 0.2604, 0, 0.1675], ["O", "8j", 0.0511, 0.2552, 0.3108]], "relaxed_in": "r²SCAN", "starting_structure": "a calculated one from the Alexandria database"}, "values": {"band_gap_eV": 0.63, "gap_type": "indirect", "valence_top_at": "zone-boundary point k = (0.5, 0.5, −0.5)", "conduction_bottom_at": "Γ", "least_direct_gap_eV": 0.89, "least_direct_gap_at": "near k = (1, 0.19, −0.5)"}, "ground_state": {"method": "r²SCAN", "program": "dft", "energy_above_hull_meV_per_atom": 19, "band_gap_eV": 0.0, "magnetic_order": "ferromagnetic"}, "notes_on_the_results": {"notes": ["Both edges belong to the majority spin.", "HSE06 can hold up moments and open a false gap in a compound of a 4d or 5d metal that is really a metal, as many ruthenates and molybdates are.", "The structure was relaxed as a metal's, since r²SCAN leaves it no gap.", "The remaining notes are on the crystal's structure and ground state.", "The crystal lies 19 meV per atom above another structure of this formula, one from Alexandria in space group P2_1/c.", "The ground state leaves out spin–orbit coupling, which is strong on Ru, and can change or remove the moments, and with them the order and any gap."]}, "run_times": {"this_property": ["HSE06 single point with band energies, 5 runs (10 atoms, 5×5×5 k-mesh, spin-polarised): from 33 s (bands at 15 k-points) to 51 s (bands at 11 k-points) on 16 vCPUs (AMD EPYC), summing to 3.3 min.", "PBEsol+U single point, 6 runs (10 atoms, 3×3×3 k-mesh, spin-polarised): 6 to 8 s each on 4 vCPUs (AMD EPYC), summing to 41 s.", "PBEsol+U search for the lowest filling of the orbitals (10 atoms, 3×3×3 k-mesh, spin-polarised, light settings): 25 s on 4 vCPUs (AMD EPYC).", "Together these used 57 vCPU-minutes."]}}